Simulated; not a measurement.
{"conductor": "Al (fcc)", "boundary": "Σ7 (111) twist boundary", "disorientation_deg": 38.2, "series": ["The resistance of grain boundaries in Al (fcc): twist on (111)", "The resistance of the Σ7 (111) twist boundary in cubic conductors"], "method": "Landauer transmission at zero bias between two semi-infinite perfect crystals, from plane-wave PAW DFT in our DFT code, in r²SCAN, PBEsol and LAK (the meta-GGA of Lebeda, Aschebrock and Kümmel), all on one structure. The junction's potential comes from a slab of 161 atoms, with about 15 Å or more of each crystal, k-points that span 38 Å or more, a Gaussian smearing of 0.1 eV and no search for lower electronic states. Each crystal's potential comes from a bulk run of its own. The plane waves fade out smoothly around 300 eV in r²SCAN, 300 eV in PBEsol and 570 eV in LAK. The conductance per area, G, is averaged over the electrons' energies at 300 K, with the atoms at rest, and is summed over 763 inequivalent k-points in r²SCAN, which the program refined. With G₁ and G₂ the perfect crystals' ballistic conductances, the specific resistance is 1/G − (1/G₁ + 1/G₂)/2, a formula that takes the arriving electrons' directions to be randomised. 1 fΩ m² is 10⁻¹⁵ Ω m². In r²SCAN, PBEsol and LAK we left out the program's second self-consistent run, at 300 K and on refined k-points.", "structure_found_by": "The clean boundary is flat, ordered and at 0 K. 1,101 trials on interatomic potentials, ranked by the learned potential PET-MAD, proposed its forms. r²SCAN relaxed the best in a periodic bicrystal, whose boundaries are about 15 Å apart, and this is the lowest that ended soundly, or the simplest that ties with it. It was then set between two perfect crystals at r²SCAN's lattice, which were held at the offset of that bicrystal's grains, and r²SCAN relaxed the 21 Å between them again, in a slab with about 7 Å or more of each.", "tests": "On 15 ordered grain boundaries in 11 conductors, 25 Å of each crystal in the slab changed the resistance by at most 0.5%. Relaxing a region about 10 Å thicker around each of those boundaries changed its resistance by at most 2%. As a second code, SIESTA with TBtrans repeated 200 of our smaller ordered boundaries in PBEsol, on the same structures and by the same formula. Of those, 95 had a guest, and 183 were drawn at random. It gave no result on 2 more. Our DFT code's whole resistance differed from SIESTA's by a median 1.3%, and by at most 20%.", "lab_check": "This method missed its lab check. As a share of what measured polycrystals show for each boundary crossed, which is itself uncertain by up to twofold, the median resistance of clean coincidence boundaries was about 90% in Al, 20% in Cu and 20% in Ni. Against less certain measurements it was about 50% in Au and 80% in Mo. Aluminium's coherent twin resisted 9 times as much as in its one measurement, in each of two programs. Earlier studies by this method missed too, as real boundaries in bulk metals resisted more than the calculated ones.", "results": {"r²SCAN": {"specific_resistance_fOhm_m2": 0.286, "conductance_per_fOhm_m2": 0.9995, "perfect_crystal's_ballistic_conductance_per_fOhm_m2": 1.4, "percent_of_channels_reflected": 28.6, "percent_that_must_reflect_for_want_of_a_channel_at_the_same_wavevector_of_this_cell": 5.0, "program's_estimate_of_the_k_sum's_error_in_the_conductance_percent": 0.5}, "PBEsol": {"specific_resistance_fOhm_m2": 0.241, "conductance_per_fOhm_m2": 1.087, "perfect_crystal's_ballistic_conductance_per_fOhm_m2": 1.47, "percent_of_channels_reflected": 26.2, "percent_that_must_reflect_for_want_of_a_channel_at_the_same_wavevector_of_this_cell": 4.0, "program's_estimate_of_the_k_sum's_error_in_the_conductance_percent": 0.7}, "LAK": {"specific_resistance_fOhm_m2": 0.301, "conductance_per_fOhm_m2": 0.9707, "perfect_crystal's_ballistic_conductance_per_fOhm_m2": 1.37, "percent_of_channels_reflected": 29.2, "percent_that_must_reflect_for_want_of_a_channel_at_the_same_wavevector_of_this_cell": 5.0, "program's_estimate_of_the_k_sum's_error_in_the_conductance_percent": 0.5}}, "range_across_methods_as_percent_of_their_mean": 21.8, "resistivity_that_one_such_boundary_across_a_line_every_10_nm_would_add_uOhm_cm": {"r²SCAN": 2.86, "PBEsol": 2.41, "LAK": 3.01}, "copper_calculated_likewise": {"boundary": "Σ7 (111) twist boundary", "specific_resistance_fOhm_m2": {"r²SCAN": 0.103, "PBEsol": 0.105, "LAK": 0.103}, "this_boundary's_over_that": {"r²SCAN": 2.8, "PBEsol": 2.3, "LAK": 2.9}}, "the_boundary": {"about": "In r²SCAN, for the clean boundary in the periodic bicrystal. A bond joins atoms within 3.41 Å. An atom is disturbed if its neighbours lie, as a root mean square, over a tenth of the shortest bond from their places in either grain.", "lattice_constants_A": [3.995, 3.995, 3.995], "energy_J_m2": 0.322, "excess_volume_A3_per_A2": 0.17, "repeat's_area_A2": 48.4, "the_boundary's_plane_is": "no mirror or glide plane", "disturbed_atoms_per_nm2": 28.9, "net_bonds_missing_per_nm2": 4.1, "shortest_distances_A": {"bicrystal": {"Al–Al": 2.65}, "bulk": {"Al–Al": 2.82}}}, "its_electrons": {"method": "r²SCAN", "percent_reflected_at_0.15_eV_below_the_Fermi_level_at_it_and_0.15_eV_above": [27, 29, 28]}, "structure": {"repeat_in_the_plane_A": [[7.4733, 0.0, 0.0], [3.7367, 6.4721, 0.0]], "lower_crystal": {"fills_the_heights_below_A": 5.853, "vectors_A": [[0.5338, -2.7737, 0.0], [2.669, -0.9246, 0.0], [1.0676, -1.2328, 2.3063]], "atoms_A": [["Al", 5.872, 6.164, 7.006]]}, "atoms_between_A": [["Al", 5.871, 6.165, 7.018], ["Al", 8.541, 5.24, 7.023], ["Al", 3.736, 4.317, 7.02], ["Al", 6.407, 3.391, 7.018], ["Al", 1.602, 2.466, 7.018], ["Al", 4.269, 1.541, 7.019], ["Al", 6.94, 0.617, 7.019], ["Al", 5.338, 0.312, 9.325], ["Al", 7.472, 2.155, 9.327], ["Al", 2.667, 1.237, 9.328], ["Al", 6.939, 4.932, 9.326], ["Al", 9.607, 4.007, 9.325], ["Al", 4.804, 3.085, 9.328], ["Al", 4.275, 5.857, 9.328], ["Al", 10.147, 5.555, 11.611], ["Al", 8.006, 3.688, 11.621], ["Al", 5.867, 1.858, 11.624], ["Al", 3.727, 0.001, 11.623], ["Al", 5.342, 4.623, 11.631], ["Al", 3.207, 2.777, 11.634], ["Al", 1.069, 0.93, 11.65], ["Al", 8.542, 5.215, 13.856], ["Al", 6.894, 0.656, 13.927], ["Al", 3.772, 4.374, 13.936], ["Al", 4.23, 1.538, 13.95], ["Al", 1.648, 2.468, 13.964], ["Al", 5.863, 6.145, 13.968], ["Al", 6.418, 3.358, 13.989], ["Al", 2.686, 0.907, 16.345], ["Al", 5.87, 4.591, 16.368], ["Al", 5.388, 1.797, 16.369], ["Al", 7.97, 2.726, 16.385], ["Al", 3.779, 6.362, 16.397], ["Al", 3.162, 3.609, 16.409], ["Al", 8.548, 5.522, 16.48], ["Al", 4.811, 3.335, 18.682], ["Al", 6.948, 1.486, 18.698], ["Al", 5.348, 6.114, 18.701], ["Al", 2.134, 2.406, 18.708], ["Al", 7.469, 4.263, 18.71], ["Al", 4.274, 0.577, 18.711], ["Al", 10.152, 5.181, 18.723], ["Al", 1.072, 1.179, 21.014], ["Al", 6.409, 3.027, 21.016], ["Al", 3.74, 2.109, 21.016], ["Al", 4.28, 4.879, 21.015], ["Al", 6.944, 5.805, 21.015], ["Al", 5.876, 0.257, 21.015], ["Al", 9.078, 3.952, 21.015], ["Al", 8.545, 5.497, 23.311], ["Al", 3.207, 3.646, 23.313], ["Al", 8.01, 2.723, 23.314], ["Al", 3.742, 6.419, 23.313], ["Al", 5.876, 4.571, 23.314], ["Al", 5.344, 1.798, 23.314], ["Al", 2.674, 0.874, 23.314], ["Al", 10.147, 5.188, 25.621], ["Al", 5.344, 6.113, 25.62], ["Al", 4.275, 0.566, 25.621], ["Al", 6.944, 1.489, 25.621], ["Al", 2.139, 2.415, 25.62], ["Al", 4.809, 3.34, 25.621], ["Al", 7.478, 4.264, 25.621]], "upper_crystal": {"fills_the_heights_above_A": 26.783, "vectors_A": [[2.1352, -1.8492, 0.0], [2.669, 0.9246, 0.0], [1.6014, -0.3082, 2.3063]], "atoms_A": [["Al", 8.545, 5.498, 23.324]]}}, "run_times": ["r²SCAN relaxation between two leads, in our DFT code (105 atoms): 64 s on 32 vCPUs (Intel Xeon).", "r²SCAN transmission in our DFT code (161 atoms): 1,713 s on 32 vCPUs (AMD EPYC 9755).", "PBEsol transmission in our DFT code (161 atoms): 1,277 s on 32 vCPUs (AMD EPYC 9755).", "LAK transmission in our DFT code (161 atoms): 2,018 s on 32 vCPUs (Intel Xeon)."]}